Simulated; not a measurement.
{"material": "amorphous As₂₇Te₂₉S₂₇Se₁₇", "nominal_atomic_percent": {"As": 27.0, "S": 27.0, "Se": 17.0, "Te": 29.0}, "how_its_cells_were_made": "A learned potential (a NEP) cooled 6 melts of about 100 atoms (starting temperature 1200 K) at 0.7 K/ps, under 0.3 GPa, and another, PET-MAD, annealed them. VASP, in r²SCAN+rVV10 without spin, then relaxed each glass's atoms and volume at 0 K. The melts were cooled under a load, which was chosen to bring six trial glasses near their measured densities. So fast a quench leaves more disorder than a real glass has, and the composition may really crystallise or unmix.", "cell": "Number 2 of 6. One cell's values scatter about the glass's.", "atoms_in_the_cell": {"As": 28, "S": 28, "Se": 17, "Te": 30}, "structure": {"method": "A learned potential's quench, last relaxed in r²SCAN+rVV10 by our DFT code.", "cubic_cell_side_angstrom": 14.595, "positions_angstrom": {"As": [[5.27, 1.15, 13.49], [7.64, 3.76, 6.92], [5.14, 11.38, 11.23], [1.98, 5.35, 2.3], [2.25, 12.46, 8.06], [10.61, 5.69, 11.99], [4.55, 7.24, 9.33], [2.89, 9.15, 12.6], [1.34, 11.29, 0.29], [0.17, 0.81, 13.37], [14.04, 10.1, 2.96], [9.63, 6.29, 14.29], [4.2, 14.23, 10.38], [11.93, 9.01, 0.98], [7.8, 3.82, 12.76], [7.9, 11.29, 8.8], [13.94, 9.21, 12.35], [12.55, 5.87, 2.06], [6.35, 11.74, 0.22], [12.08, 6.56, 5.33], [0.89, 7.32, 7.99], [12.74, 12.75, 12.07], [12.18, 0.79, 0.85], [14.05, 3.56, 4.21], [9.49, 12.99, 1.52], [3.45, 11.07, 5.48], [5.45, 2.18, 8.8], [3.43, 4.21, 13.35]], "S": [[13.36, 3.74, 2.07], [14.55, 14.02, 11.57], [1.78, 12.58, 5.86], [5.08, 3.19, 14.54], [5.24, 6.64, 7.25], [14.02, 14.07, 0.47], [4.75, 12.13, 3.97], [9.89, 3.56, 11.92], [2.82, 9.55, 0.26], [14.19, 8.7, 1.09], [6.11, 0.04, 9.29], [1.21, 11.46, 2.54], [1.73, 3.66, 3.87], [5.73, 2.45, 6.57], [9.67, 12.29, 7.84], [4.22, 6.37, 13.53], [11.38, 8.69, 5.33], [3.95, 1.58, 11.64], [4.34, 11.62, 7.5], [4.14, 5.4, 2.58], [11.25, 13.65, 10.63], [8.66, 4.35, 0.25], [6.24, 12.73, 12.69], [13.79, 6.69, 3.77], [2.59, 8.32, 9.18], [10.5, 14.2, 14.47], [12.23, 11.08, 1.94], [13.85, 7.45, 10.97]], "Se": [[7.73, 7.61, 13.57], [0.11, 9.47, 7.03], [4.06, 5.05, 10.18], [8.01, 9.05, 7.8], [1.54, 4.01, 0.21], [10.64, 5.73, 3.57], [7.18, 13.72, 1.33], [1.9, 7.01, 5.81], [2.61, 0.27, 8.7], [5.3, 9.2, 12.29], [7.6, 1.45, 12.89], [2.75, 11.44, 11.71], [8.99, 10.57, 10.82], [6.76, 9.61, 5.88], [12.65, 2.01, 13.38], [7.58, 3.21, 9.26], [11.65, 9.29, 13.19]], "Te": [[9.11, 13.01, 11.57], [12.21, 4.7, 9.05], [5.21, 14.26, 5.05], [5.9, 6.54, 0.74], [0.3, 5.96, 12.75], [8.32, 13.29, 6.07], [8.81, 6.88, 10.5], [5.69, 8.96, 2.15], [11.82, 14.5, 4.03], [12.22, 9.34, 7.53], [12.36, 12.22, 5.41], [4.74, 1.27, 2.84], [1.97, 4.31, 8.95], [13.63, 10.9, 10.38], [2.33, 0.46, 1.91], [14.41, 0.94, 4.1], [9.12, 2.23, 3.55], [6.91, 3.88, 3.6], [3.05, 13.29, 14.46], [7.49, 6.33, 4.76], [13.58, 13.35, 7.75], [13.33, 1.42, 7.51], [11.48, 2.09, 9.52], [8.35, 11.04, 4.48], [9.72, 2.22, 6.27], [3.63, 5.17, 6.22], [9.87, 5.82, 8.07], [8.85, 10.76, 0.23], [0.27, 3.71, 11.21], [8.24, 8.0, 2.68]]}}, "density": {"method": "The volume that VASP's r²SCAN+rVV10 gave after the learned potential's quench.", "known_error": "It was about 4% under the measured density in 32 chalcogenide glasses and films.", "g_per_cm3": 4.36}, "thermal_conductivity": {"method": "Calculated by the harmonic theory of Allen and Feldman, in r²SCAN+rVV10 without spin, by our plane-wave PAW DFT code. That relaxed the cell's atoms again at its volume, to 0.003 eV/Å, and found its force constants by perturbation theory, at 300 eV and Γ. They were interpolated to 4×4×4 wavevectors, with the long-ranged forces of the Born charges. A mode's diffusivity sums its couplings to the others by the heat flux, and we gave that sum's delta function a Gaussian's standard deviation of 0.39 meV, which is four spacings of the lower half of the modes. The modes have Bose–Einstein statistics, and the structure is frozen at every temperature. Anharmonicity, the long free paths of sound waves, any electrons' heat and a film's interfaces are left out.", "known_error": "It usually reads low, and it failed its check on changes. For about 35 chalcogenide glasses and films at room temperature, it gave a median of about 0.75 of the measured value, and 0.6 to 1.15 for eight in ten. Most bulk selenides read about 0.7, as did Ge₂Sb₂Te₅, the best-measured film, while one laboratory's films and two Te-rich glasses mostly read high. It followed the changes among bulk Ge–Ga–Se glasses, but among like tellurides it did worse than assuming none. Other temperatures are unchecked, and many such glasses soften or crystallise below 600 K.", "at_300_k_w_per_m_k": 0.121, "along_x_y_and_z_at_300_k_w_per_m_k": [0.124, 0.124, 0.115], "by_temperature_w_per_m_k": {"100 K": 0.112, "150 K": 0.117, "200 K": 0.119, "250 K": 0.121, "300 K": 0.121, "400 K": 0.122, "500 K": 0.122, "600 K": 0.123}}, "dielectric_response": {"method": "Perturbation theory in r²SCAN+rVV10 by our DFT code, on one shifted k-point, with the ions' part from the harmonic modes at Γ. One soft mode can dominate that part in a cell.", "known_error": "These weren't checked against measurements, and defect levels in a quenched cell's gap can inflate them. In 99 chalcogenide cells the electronic constant was a median 6% above that of a method in VASP, and the static one 9%.", "electronic_dielectric_constant": 9.8, "static_dielectric_constant": 14.9, "mean_born_charges_e": {"As": 1.91, "S": -1.59, "Se": -1.08, "Te": 0.31}}, "run_times": ["r²SCAN+rVV10 relaxation, perturbation theory with a field and Allen–Feldman sums in our DFT code (103 atoms): 954 s on 16 vCPUs (AMD EPYC)."]}